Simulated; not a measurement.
{"series": "F on C's site in different crystals, at a charge of +1, as a scatterer of heat", "what_changes": "the host, in order of its own conductivity", "about": "These values are gathered from the members' own records, and the series may have further members that aren't given here. A pair of members is compared in the methods that have both. The methods disagree on it if two put it in opposite orders, each by more than any stated margin, and it's otherwise too close to tell if one is within that margin. Signs are counted likewise. A percentage is null where the mean size is within the margin. Agreement between methods doesn't show that they're right.", "quantities": [{"quantity": "the thermal resistivity that 1e20 defects per cm³ add at 300 K, in m K/kW", "methods_and_checks": ["Each value is from VASP's force constants in that method, our T-matrix for one defect, and phono3py's Boltzmann equation, with our own sum over the three lowest branches. HSE06 and PBEsol take part of their force constants from r²SCAN, so the three aren't independent. Scattering by free carriers is left out, and for dopants that give them the measured added resistivity is typically four times r²SCAN's. For other impurities r²SCAN's is typically off by a factor of 1.6, either way. Both missed our pass mark of 1.5. Defects nearly always lower the conductivity, so the tally of signs says little here."], "members": [{"member": "4H-SiC", "note": "It's rough in PBEsol, for a reason that its own record gives. It's at 2b (0.3333, 0.6667, 0.4381). In r²SCAN the guest has moved 0.8 Å off the site of the C that it replaces, so it isn't a plain substitution.", "r²SCAN": 4.14, "HSE06": 4.22, "PBEsol": 5.51}, {"member": "3C-SiC", "note": "In r²SCAN the guest has moved 0.8 Å off the site of the C that it replaces, so it isn't a plain substitution.", "r²SCAN": 3.25, "HSE06": 3.24}, {"member": "diamond", "r²SCAN": 1.22, "HSE06": 1.2, "PBEsol": 1.16}], "agreement": {"all methods": {"on_each_member's_sign": {"agree": 3, "disagree": 0}, "on_each_pair's_order": {"agree": 3, "disagree": 0}}, "HSE06 against r²SCAN": {"on_each_member's_sign": {"agree": 3, "disagree": 0}, "on_each_pair's_order": {"agree": 3, "disagree": 0}, "mean_difference": 0.0167, "mean_absolute_difference_as_percent_of_the_mean_size": 1.3, "mean_absolute_difference_in_changes_between_members_as_percent_of_their_mean_size": 3.4}, "PBEsol against r²SCAN": {"on_each_member's_sign": {"agree": 2, "disagree": 0}, "on_each_pair's_order": {"agree": 1, "disagree": 0}, "mean_difference": 0.655, "mean_absolute_difference_as_percent_of_the_mean_size": 26.7, "mean_absolute_difference_in_changes_between_members_as_percent_of_their_mean_size": 49.0}}}, {"quantity": "the fall in the conductivity, as a mean over directions, at 300 K with 1e20 defects per cm³, in per cent", "methods_and_checks": ["Each value is from VASP's force constants in that method, our T-matrix for one defect, and phono3py's Boltzmann equation, with our own sum over the three lowest branches. HSE06 and PBEsol take part of their force constants from r²SCAN, so the three aren't independent. Scattering by free carriers is left out, and for dopants that give them the measured added resistivity is typically four times r²SCAN's. For other impurities r²SCAN's is typically off by a factor of 1.6, either way. Both missed our pass mark of 1.5. Defects nearly always lower the conductivity, so the tally of signs says little here."], "members": [{"member": "4H-SiC", "note": "It's rough in PBEsol, for a reason that its own record gives. It's at 2b (0.3333, 0.6667, 0.4381). In r²SCAN the guest has moved 0.8 Å off the site of the C that it replaces, so it isn't a plain substitution.", "r²SCAN": 63.0, "HSE06": 65.7, "PBEsol": 69.5}, {"member": "3C-SiC", "note": "In r²SCAN the guest has moved 0.8 Å off the site of the C that it replaces, so it isn't a plain substitution.", "r²SCAN": 60.8, "HSE06": 62.6}, {"member": "diamond", "r²SCAN": 73.3, "HSE06": 75.1, "PBEsol": 72.1}], "agreement": {"margin": 1.0, "all methods": {"on_each_member's_sign": {"agree": 3, "disagree": 0}, "on_each_pair's_order": {"agree": 3, "disagree": 0}}, "HSE06 against r²SCAN": {"on_each_member's_sign": {"agree": 3, "disagree": 0}, "on_each_pair's_order": {"agree": 3, "disagree": 0}, "mean_difference": 2.1, "mean_absolute_difference_as_percent_of_the_mean_size": 3.2, "mean_absolute_difference_in_changes_between_members_as_percent_of_their_mean_size": 7.2}, "PBEsol against r²SCAN": {"on_each_member's_sign": {"agree": 2, "disagree": 0}, "on_each_pair's_order": {"agree": 1, "disagree": 0}, "mean_difference": 2.65, "mean_absolute_difference_as_percent_of_the_mean_size": 5.6, "mean_absolute_difference_in_changes_between_members_as_percent_of_their_mean_size": 74.8}}}, {"quantity": "the guest's mean stiffness against being moved alone, as a change in per cent from that of the atom that it replaces", "methods_and_checks": ["Each value is from VASP's force constants in that method, our T-matrix for one defect, and phono3py's Boltzmann equation, with our own sum over the three lowest branches. HSE06 and PBEsol take part of their force constants from r²SCAN, so the three aren't independent. Scattering by free carriers is left out, and for dopants that give them the measured added resistivity is typically four times r²SCAN's. For other impurities r²SCAN's is typically off by a factor of 1.6, either way. Both missed our pass mark of 1.5."], "members": [{"member": "4H-SiC", "note": "It's rough in PBEsol, for a reason that its own record gives. It's at 2b (0.3333, 0.6667, 0.4381). In r²SCAN the guest has moved 0.8 Å off the site of the C that it replaces, so it isn't a plain substitution.", "r²SCAN": -71.0, "HSE06": -72.0, "PBEsol": -77.0}, {"member": "3C-SiC", "note": "In r²SCAN the guest has moved 0.8 Å off the site of the C that it replaces, so it isn't a plain substitution.", "r²SCAN": -70.0, "HSE06": -71.0}, {"member": "diamond", "r²SCAN": -77.0, "HSE06": -75.0, "PBEsol": -83.0}], "agreement": {"margin": 2.0, "all methods": {"on_each_member's_sign": {"agree": 3, "disagree": 0}, "on_each_pair's_order": {"agree": 2, "disagree": 0, "too_close_to_tell": 1}}, "HSE06 against r²SCAN": {"on_each_member's_sign": {"agree": 3, "disagree": 0}, "on_each_pair's_order": {"agree": 2, "disagree": 0, "too_close_to_tell": 1}, "mean_difference": 0.0, "mean_absolute_difference_as_percent_of_the_mean_size": 1.8, "mean_absolute_difference_in_changes_between_members_as_percent_of_their_mean_size": 42.9}, "PBEsol against r²SCAN": {"on_each_member's_sign": {"agree": 2, "disagree": 0}, "on_each_pair's_order": {"agree": 1, "disagree": 0}, "mean_difference": -6.0, "mean_absolute_difference_as_percent_of_the_mean_size": 8.1, "mean_absolute_difference_in_changes_between_members_as_percent_of_their_mean_size": 0.0}}}]}